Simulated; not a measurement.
{"formula": "Au4Sn", "space_group": "C2/m", "property": "electric field gradients and quadrupole couplings", "method": {"name": "r²SCAN", "program": "dft", "known_error": "These runs use's own PAW data, which differ from the ground state's."}, "notes": ["The gradients are for atoms at rest. Vzz is the tensor's principal value of largest size. A coupling is the size of eQVzz/h, for the isotope's tabulated quadrupole moment Q (Stone, IAEA, INDC(NDS)-0833, 2021). A site's number counts its element's sites in the structure's order.", "Spin–orbit coupling is left out, which can move the gradients at and beside Au and Sn. In our tests it moved some heavy elements' by next to nothing, and Bi's in Bi₂Se₃ by over half."], "caution": "Some of these results are doubtful; see the notes after them.", "values": {"sites": {"Au1": {"Vzz_1e21_V_per_m2": 5.18, "asymmetry": 0.48, "Vzz_axis": "at 47° to its shortest bond (to Sn)", "isotope": "197Au", "quadrupole_coupling_size_MHz": 68.5, "highest_NQR_line_MHz": 35.5}, "Au2": {"Vzz_1e21_V_per_m2": 8.68, "asymmetry": 0.89, "Vzz_axis": "at 53° to its shortest bond (to Au)", "isotope": "197Au", "quadrupole_coupling_size_MHz": 115, "highest_NQR_line_MHz": 64.6}, "Sn": {"Vzz_1e21_V_per_m2": -4.24, "asymmetry": 0.94}}}, "structure": {"cell": {"a": 9.415, "b": 4.043, "c": 6.628, "beta": 132.2}, "sites": [["Au", "4i", 0.1949, 0, 0.7998], ["Au", "4i", 0.3932, 0, 0.5865], ["Sn", "2a", 0, 0, 0]], "relaxed_in": "r²SCAN", "starting_structure": "a calculated one from the Alexandria database"}, "ground_state": {"method": "r²SCAN", "program": "dft", "energy_above_hull_meV_per_atom": 57, "magnetic_order": "none"}, "notes_on_the_results": {"notes": ["By Löwdin's projections in the DFT code, Au1's d orbitals hold 9.73 electrons, and dxy + dx²−y² − (dxz + dyz)/2 − dz² is 0.00, with z along the axis of Vzz; Au2's d orbitals hold 9.74 electrons, and dxy + dx²−y² − (dxz + dyz)/2 − dz² is +0.01, with z along the axis of Vzz. These counts move charge from anions to cations, so they compare only between sites with like neighbours, and to about 0.03 electron. A positive imbalance makes Vzz more positive, but uneven p orbitals, which aren't counted, often outweigh it.", "The gradient at Au1 and Au2 is less sure than the known error says. Those of linear gold(I) were 11 to 38% too small, and those of square-planar gold(III) up to 1.9 mm/s off, most of all where the measured one is near zero.", "At Sn, a coarser mesh of k-points may change the gradient by up to a quarter, or by 0.04 × 10²¹ V/m² where it is small.", "Where the asymmetry is near 1, Vzz's sign and axis say little."]}, "run_times": {"this_property": ["r²SCAN single point with electric field gradients (5 atoms, 4,400 k-points): 32 s on 16 vCPUs (Intel Xeon).", "r²SCAN single point with electric field gradients on a coarser k-mesh as a check (5 atoms, 2,048 k-points): 68 s on 4 vCPUs (Intel Xeon).", "r²SCAN single point (5 atoms, 1,008 k-points): 38 s on 4 vCPUs (AMD EPYC).", "Together these used 16 vCPU-minutes."]}}